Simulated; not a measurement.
{"subject": "A step of wet etching: the Si–O bond of Si(OSiH₃)(CH₃)₂–OSiH₃, attacked in water by OH⁻, with 3 further water molecules", "context": "The cluster is a free molecule that stands for one site of a low-k organosilicate, with no lattice to hold it. The etchant is met in TMAH, KOH and ammonia baths. Clusters and etchants are crossed systematically, so this needn't be a workable etch, and one step's rate isn't a film's etch rate.", "cluster_smiles": "C[Si:1](C)(O[SiH3])[O:2][SiH3]", "etchant_smiles": "[OH-:3]", "numbered_atoms": "1 is the centre, 2 leaves it, and 3 or an atom like it attacks. Protons on N, O, S and halogens are free to move, so the names are of the starting forms.", "total_charge": -1, "method": {"search": "A learned potential (OrbMol-v2), with a correction for the solvent that we fitted to DFT, searched at random for the complexes, intermediates and saddles, with protons passing directly or by way of the other molecules. It kept only paths on which the named etchant breaks the named bond, though a water may bind the centre too, and which leave the cluster's other bonds whole. So an attack by another of the molecules, on another bond or on a capping group may be faster. Most of that search ran on a quicker network that we taught to copy the potential, which then refined the lowest. All structures are closed shells, so no path by way of radicals, or of the solid's own electrons and holes, was searched.", "structures_and_vibrations": "B3LYP-D4 in PySCF, in a C-PCM continuum of water with SMD's radii (but at least 2 Å for metals), then converged the lowest candidates, followed each saddle downhill to both its ends by relaxations in short steps, and gave the vibrations, by differences of its forces. Its basis is def2-SVP on H to F, and def2-TZVP on heavier atoms without the main groups' f functions, with diffuse functions on N, chalcogens and halogens. Every structure, vibration and energy here is from DFT or beyond. ", "energies": "Final energies are single points by PySCF, in the def2-TZVPD basis with density fitting, in SMD's continuum of water at 25 °C, with SMD18's radii for Br and I and at least 2 Å for each metal. Elements past Kr have def2's scalar-relativistic core potentials, and there is no other relativity, no spin–orbit coupling and no counterpoise correction. The second continuum is C-PCM, with 1.2 times the van der Waals radii (1.32 Å for H, and at least 2.4 Å for metals) and no surface tensions. The values in a vacuum are on the same structures. There most ions with two or more negative charges don't bind their last electrons, which only the basis holds in. CCSD(T) is a composite estimate of its basis limit in a vacuum, with ωB97M-V's solvation energy added: Hartree–Fock in quadruple zeta, MP2's correlation extrapolated from triple and quadruple zeta (both by PySCF), and Psi4's DLPNO-CCSD(T) less its local MP2 in triple zeta, with its normal cut-offs, but for a tight one on pairs and looser ones on triples. The bases are jun-cc-pV(n+d)Z for H, B to F and Al to Cl, cc-pwCVnZ for the d block, and aug-cc-pwCVnZ less its highest diffuse shell for the heavier p block, with core potentials from Cu on. The d block's outer cores and the heavier p block's d shells are correlated, and other cores are frozen. On 14 small reactions of ours, the local approximation was 0.014 eV (0.6% of their mean size) from canonical CCSD(T) on average, and at most 0.04 eV (3%), and bound every complex a little too weakly.", "charges_and_bond_orders": "Charges, Wiberg's bond orders (both in intrinsic atomic orbitals) and frontier levels are ωB97M-V's in SMD. Atoms are numbered by their lines in that point's own structure, and angles are in degrees.", "free_energies": "A free energy adds to each method's energy the zero-point and thermal terms of a rigid rotor and harmonic oscillator, with Grimme's free-rotor entropy for soft modes, at 1 mol/L. Each state is the lowest arrangement that was found for it, with no symmetry number or entropy of conformers, so values are for one bond. Changes of conformer and of hydrogen bonds, the moves of protons away from an intermediate's centre or within the reactants' and products' complexes, and a metal's uptake of water are all taken to be fast.", "barriers_and_rates": "The barrier is the largest rise in free energy along the path, from the separate reactants, their complex, or any intermediate that is reached before that rise's top. B3LYP-D4, with estimated thermal terms, judges which minima off the path are so reached. But where such a minimum seemed deep enough to raise the barrier, and its way in lay within about 30 kJ/mol of that top, ωB97M-V at 25 °C settles it for all methods. Every method's barrier is along the path that is lowest by ωB97M-V, which needn't be its own lowest. Rates are Eyring's, with no tunnelling or recrossing. The continuum is that of pure water at 25 °C at every temperature, which is a rough stand-in for a hot or concentrated bath, and its own entropy is counted in the energy. Bringing molecules together costs a gas's entropy here, so a barrier from the separate reactants probably grows too fast with temperature, by roughly 15 kJ/mol in 100 K, and these rates give no reliable activation energy."}, "known_errors": "These calculations missed their check against measurements, in every method. On 31 measured rates of molecules in water, ωB97M-V's barriers are 13 kJ/mol (17%) off on average, which is over a hundredfold in rate. It orders 49 of 53 clearly different pairs of molecules' rates rightly, but its differences are about as far off as the measured ones are large. Against 19 etch rates of Si, Ge and their compounds, each taken as one site's barrier, it's 27 kJ/mol (30%) off, and orders only 16 of 21 clear pairs rightly, so it doesn't predict selectivities. Its 22 activation energies are 30 kJ/mol (51%) too low on average. No molecule tested an oxidation, fluoride's attack on Si, or any bond of Si or Ge but Si–O, and nothing tested HfO₂, ZrO₂, a low-k film or any III–V compound but AlN. For Si–O bonds, ωB97M-V's barriers are 13 kJ/mol (19%) too high on average for four methylsiloxanes with H₃O⁺ and OH⁻, but 30 (30%) too low against six etch rates of silica. Water's own path also runs in such a bath, so a barrier above water's doesn't mean that this etchant slows the step. In our own tests, three new searches in place of the one, with an earlier and less thorough way of following them up, moved 102 barriers by 4 kJ/mol (6%) on average, 13 of them by over 10, and by at most 26. Converging and vibrating the structures again in a triple-zeta basis on every atom moved 21 smaller cases' barriers by 1.2 kJ/mol (1.4%) on average, and by at most 4. The forces leave out the grid's response. Adding it, on a finer grid, moved 34 structures' free energies by 0.3 kJ/mol on average (0.4% of a typical barrier), and by at most 3.", "separate_reactants": {"about": "The zero of every level is the cluster alone at 1 mol/L, and the etchant together with its waters at 1 mol/L, each in the continuum.", "cluster": {"centre": "Si2", "centre's_charge": 1.73, "centre's_neighbours": [{"atoms": "Si2–O6", "group": "O(Si), which leaves", "length_ang": 1.654, "bond_order": 0.71, "charge": -1.01, "hydrogen_bonds_accepted": 0}, {"atoms": "Si2–C1", "group": "CH₃", "length_ang": 1.85, "bond_order": 0.82, "charge": -0.93, "angle_from_the_leaving_atom": 108}, {"atoms": "Si2–C3", "group": "CH₃", "length_ang": 1.85, "bond_order": 0.82, "charge": -0.93, "angle_from_the_leaving_atom": 110}, {"atoms": "Si2–O4", "group": "O(Si)", "length_ang": 1.654, "bond_order": 0.71, "charge": -1.01, "hydrogen_bonds_accepted": 0, "angle_from_the_leaving_atom": 107}], "highest_filled_eV": -10.277, "lowest_empty_eV": 0.916}, "etchant_with_its_waters": {"molecules": "OH⁻ + 3 H₂O", "highest_filled_eV": -9.85}}, "mechanism": "associative: the centre takes a new group, and the bond breaks afterwards", "lowest_path_found": [{"point": "the reactants' complex", "molecules": "Si₃C₂H₁₂O₂ + OH⁻ + 3 H₂O", "free_energy_at_25_C_kJ_per_mol": {"ωB97M-V": 35.2, "PBE0-D3(BJ)": 35.0, "r²SCAN-D4": 33.5, "LC-ωPBE-D3(BJ)": 37.6, "ωB97M-V in C-PCM": 43.2}, "energy_without_thermal_terms_by_ωB97M-V_kJ_per_mol": -29.8, "centre": "Si2", "centre's_charge": 1.7, "centre's_neighbours": [{"atoms": "Si2–O6", "group": "O(Si), which leaves", "length_ang": 1.66, "bond_order": 0.71, "charge": -1.0, "hydrogen_bonds_accepted": 1}, {"atoms": "Si2–C1", "group": "CH₃", "length_ang": 1.845, "bond_order": 0.84, "charge": -0.92, "angle_from_the_leaving_atom": 108}, {"atoms": "Si2–C3", "group": "CH₃", "length_ang": 1.852, "bond_order": 0.82, "charge": -0.93, "angle_from_the_leaving_atom": 109}, {"atoms": "Si2–O4", "group": "O(Si)", "length_ang": 1.662, "bond_order": 0.7, "charge": -1.0, "hydrogen_bonds_accepted": 1, "angle_from_the_leaving_atom": 107}], "imaginary_modes_counted_as_real_per_cm": ["5i"]}, {"point": "saddle 1", "what": "Between the two ends of its descents, Si2–O9 forms.", "unstable_mode_per_cm": "98i", "that_mode_mostly_changes": ["Si2–O9"], "free_energy_at_25_C_kJ_per_mol": {"ωB97M-V": 63.1, "PBE0-D3(BJ)": 70.9, "r²SCAN-D4": 62.5, "LC-ωPBE-D3(BJ)": 72.9, "ωB97M-V in C-PCM": 60.7}, "energy_without_thermal_terms_by_ωB97M-V_kJ_per_mol": -10.4, "centre": "Si2", "centre's_charge": 1.68, "centre's_neighbours": [{"atoms": "Si2–O6", "group": "O(Si), which leaves", "length_ang": 1.668, "bond_order": 0.7, "charge": -1.0, "hydrogen_bonds_accepted": 0}, {"atoms": "Si2–C1", "group": "CH₃", "length_ang": 1.868, "bond_order": 0.81, "charge": -0.9, "angle_from_the_leaving_atom": 115}, {"atoms": "Si2–C3", "group": "CH₃", "length_ang": 1.867, "bond_order": 0.82, "charge": -0.9, "angle_from_the_leaving_atom": 115}, {"atoms": "Si2–O4", "group": "O(Si)", "length_ang": 1.715, "bond_order": 0.62, "charge": -1.03, "hydrogen_bonds_accepted": 0, "angle_from_the_leaving_atom": 97}, {"atoms": "Si2–O9", "group": "OH", "length_ang": 2.469, "bond_order": 0.16, "charge": -0.89, "hydrogen_bonds_accepted": 2, "angle_from_the_leaving_atom": 81}]}, {"point": "intermediate 1", "what": "an adduct", "molecules": "Si₃C₂H₁₃O₃⁻ + 3 H₂O", "free_energy_at_25_C_kJ_per_mol": {"ωB97M-V": 42.4, "PBE0-D3(BJ)": 53.2, "r²SCAN-D4": 45.0, "LC-ωPBE-D3(BJ)": 53.1, "ωB97M-V in C-PCM": 41.2}, "energy_without_thermal_terms_by_ωB97M-V_kJ_per_mol": -40.9, "centre": "Si2", "centre's_charge": 1.63, "centre's_neighbours": [{"atoms": "Si2–O6", "group": "O(Si), which leaves", "length_ang": 1.833, "bond_order": 0.48, "charge": -1.02, "hydrogen_bonds_accepted": 1}, {"atoms": "Si2–C1", "group": "CH₃", "length_ang": 1.885, "bond_order": 0.79, "charge": -0.89, "angle_from_the_leaving_atom": 96}, {"atoms": "Si2–C3", "group": "CH₃", "length_ang": 1.886, "bond_order": 0.79, "charge": -0.89, "angle_from_the_leaving_atom": 91}, {"atoms": "Si2–O4", "group": "O(Si)", "length_ang": 1.894, "bond_order": 0.43, "charge": -1.02, "hydrogen_bonds_accepted": 1, "angle_from_the_leaving_atom": 170}, {"atoms": "Si2–O11", "group": "OH", "length_ang": 1.72, "bond_order": 0.67, "charge": -0.87, "hydrogen_bonds_accepted": 1, "angle_from_the_leaving_atom": 87}]}, {"point": "saddle 2", "what": "Between the two ends of its descents, Si2–O6 breaks.", "unstable_mode_per_cm": "137i", "that_mode_mostly_changes": ["Si2–O6"], "free_energy_at_25_C_kJ_per_mol": {"ωB97M-V": 53.7, "PBE0-D3(BJ)": 63.3, "r²SCAN-D4": 55.3, "LC-ωPBE-D3(BJ)": 65.6, "ωB97M-V in C-PCM": 51.3}, "energy_without_thermal_terms_by_ωB97M-V_kJ_per_mol": -28.9, "centre": "Si2", "centre's_charge": 1.65, "centre's_neighbours": [{"atoms": "Si2–O6", "group": "O(Si), which leaves", "length_ang": 2.271, "bond_order": 0.23, "charge": -1.05, "hydrogen_bonds_accepted": 1}, {"atoms": "Si2–C1", "group": "CH₃", "length_ang": 1.869, "bond_order": 0.81, "charge": -0.89, "angle_from_the_leaving_atom": 84}, {"atoms": "Si2–C3", "group": "CH₃", "length_ang": 1.872, "bond_order": 0.81, "charge": -0.9, "angle_from_the_leaving_atom": 87}, {"atoms": "Si2–O4", "group": "O(Si)", "length_ang": 1.74, "bond_order": 0.58, "charge": -1.01, "hydrogen_bonds_accepted": 1, "angle_from_the_leaving_atom": 168}, {"atoms": "Si2–O11", "group": "OH", "length_ang": 1.693, "bond_order": 0.7, "charge": -0.88, "hydrogen_bonds_accepted": 1, "angle_from_the_leaving_atom": 77}]}, {"point": "the products' complex", "molecules": "Si₂C₂H₁₀O₂ + SiH₃O⁻ + 3 H₂O", "free_energy_at_25_C_kJ_per_mol": {"ωB97M-V": 2.1, "PBE0-D3(BJ)": 1.4, "r²SCAN-D4": -4.5, "LC-ωPBE-D3(BJ)": 7.7, "ωB97M-V in C-PCM": 1.5}, "energy_without_thermal_terms_by_ωB97M-V_kJ_per_mol": -70.9, "centre": "Si2", "centre's_charge": 1.7, "centre's_neighbours": [{"atoms": "Si2–O6", "group": "O(Si), which leaves", "length_ang": 3.604, "bond_order": 0, "charge": -1.03, "hydrogen_bonds_accepted": 3}, {"atoms": "Si2–C1", "group": "CH₃", "length_ang": 1.853, "bond_order": 0.83, "charge": -0.92}, {"atoms": "Si2–C3", "group": "CH₃", "length_ang": 1.854, "bond_order": 0.81, "charge": -0.92}, {"atoms": "Si2–O4", "group": "O(Si)", "length_ang": 1.674, "bond_order": 0.68, "charge": -1.01, "hydrogen_bonds_accepted": 1}, {"atoms": "Si2–O8", "group": "OH", "length_ang": 1.647, "bond_order": 0.78, "charge": -0.92, "hydrogen_bonds_accepted": 1}]}], "barrier": {"at_25_C_kJ_per_mol": {"ωB97M-V": 63.1, "PBE0-D3(BJ)": 70.9, "r²SCAN-D4": 62.5, "LC-ωPBE-D3(BJ)": 72.9, "ωB97M-V in C-PCM": 60.7}, "range_over_the_methods_kJ_per_mol": 12.2, "that_range_as_percent_of_ωB97M-V's_barrier": 19, "by_ωB97M-V_it_runs": "from the separate reactants to saddle 1", "its_parts_by_ωB97M-V_kJ_per_mol": {"energy_in_a_vacuum": -77.8, "the_continuum": 67.3, "zero_point_energy": 14.5, "thermal_enthalpy": -4.5, "minus_T_times_entropy": 63.5}, "the_same_rise_by_the_structures'_B3LYP-D4_kJ_per_mol": 77.2}, "rates": [{"celsius": 25, "barrier_by_ωB97M-V_kJ_per_mol": 63.1, "log10_of_the_rate_per_second_with_1_mol_per_L_of_etchant": {"ωB97M-V": 1.7, "PBE0-D3(BJ)": 0.4, "r²SCAN-D4": 1.9, "LC-ωPBE-D3(BJ)": 0.0, "ωB97M-V in C-PCM": 2.2}, "log10_of_the_dilute_rate_constant_from_the_separate_reactants_by_ωB97M-V_L_per_mol_s": 1.7}, {"celsius": 80, "barrier_by_ωB97M-V_kJ_per_mol": 74.4, "log10_of_the_rate_per_second_with_1_mol_per_L_of_etchant": {"ωB97M-V": 1.9, "PBE0-D3(BJ)": 0.7, "r²SCAN-D4": 2.0, "LC-ωPBE-D3(BJ)": 0.4, "ωB97M-V in C-PCM": 2.2}}], "net_reaction": {"about": "That bond's reaction with the neutral reagent, between separate molecules in the continuum with no explicit water, each at 1 mol/L but for water, which is pure. Against eight measured equilibria, ωB97M-V's net reactions are 28 kJ/mol (109%) too favourable for the four in which HF replaces a borate's OH, and 6 (47%) off on average for the rest.", "smiles": "C[Si](C)(O[SiH3])O[SiH3] + O >> C[Si](C)(O)O[SiH3] + O[SiH3]", "free_energy_at_25_C_kJ_per_mol": {"ωB97M-V": 7.5, "PBE0-D3(BJ)": 8.8, "r²SCAN-D4": 7.0, "LC-ωPBE-D3(BJ)": 10.7, "CCSD(T)": 9.5, "ωB97M-V in C-PCM": 7.9}, "energy_without_thermal_terms_by_ωB97M-V_kJ_per_mol": 20.8}, "starts_in_the_search": 9176, "series": ["Si–OSiH₃, with OSiH₃ or CH₃ on the centre, in which what changes is the number of CH₃ groups on the centre", "Si(OSiH₃)(CH₃)₂–OSiH₃ with each etchant"], "structures_ang": {"the separate cluster": ["C -1.572 1.628 0.412", "Si -0.654 0.031 0.231", "C -1.641 -1.465 0.690", "O -0.152 -0.156 -1.334", "Si 0.835 0.438 -2.504", "O 0.704 0.120 1.170", "Si 2.152 -0.590 1.481", "H -1.893 1.777 1.455", "H -0.937 2.481 0.121", "H -2.470 1.632 -0.228", "H -1.970 -1.404 1.740", "H -1.042 -2.383 0.568", "H -2.537 -1.551 0.054", "H 1.869 1.322 -1.912", "H 0.035 1.211 -3.486", "H 1.493 -0.697 -3.194", "H 2.874 -0.858 0.212", "H 1.954 -1.871 2.204", "H 2.950 0.334 2.321"], "the reactants' complex": ["C 1.520 -0.538 -1.974", "Si 1.378 -0.420 -0.138", "C 2.944 -0.791 0.778", "O 0.872 1.113 0.254", "Si 0.700 2.046 1.608", "O 0.189 -1.464 0.362", "Si -0.416 -2.205 1.706", "O -2.662 0.882 -1.569", "O -1.986 -1.650 -1.648", "O -0.566 2.399 -1.987", "O -2.914 1.172 1.008", "H 2.264 0.184 -2.347", "H 0.558 -0.330 -2.465", "H 1.846 -1.550 -2.263", "H 3.282 -1.820 0.570", "H 3.743 -0.097 0.469", "H 2.806 -0.691 1.867", "H 0.067 1.254 2.691", "H -0.144 3.209 1.260", "H 2.031 2.514 2.064", "H -1.603 -1.457 2.187", "H -0.816 -3.583 1.340", "H 0.609 -2.240 2.777", "H -3.472 1.104 -2.049", "H -1.206 -1.663 -1.068", "H -2.275 -0.678 -1.645", "H -1.402 1.838 -1.867", "H 0.036 2.050 -1.307", "H -2.545 0.361 1.387", "H -2.836 1.051 0.000"], "saddle 1": ["C -0.365 0.461 -1.476", "Si 0.685 -0.791 -0.572", "C 2.420 -0.386 -0.013", "O 1.020 -1.916 -1.822", "Si 0.357 -3.349 -2.235", "O -0.150 -1.838 0.423", "Si -1.281 -1.795 1.604", "O -2.125 1.943 1.662", "O 0.134 0.789 1.243", "O 1.280 3.002 0.580", "O -1.241 4.110 0.156", "H -0.489 0.183 -2.534", "H -1.363 0.531 -1.017", "H 0.085 1.464 -1.429", "H 3.158 -1.003 -0.550", "H 2.657 0.673 -0.193", "H 2.536 -0.568 1.067", "H -1.126 -3.273 -2.332", "H 0.888 -3.740 -3.567", "H 0.699 -4.426 -1.268", "H -0.731 -1.399 2.923", "H -1.789 -3.187 1.736", "H -2.433 -0.930 1.255", "H -1.240 1.435 1.519", "H -2.811 1.362 1.304", "H 0.568 0.506 2.059", "H 1.795 2.827 -0.222", "H 0.860 2.095 0.833", "H -0.298 3.831 0.218", "H -1.698 3.389 0.649"], "intermediate 1": ["C 0.238 -0.289 2.366", "Si 0.052 -0.056 0.504", "C -1.154 1.256 -0.113", "O 1.447 1.224 0.442", "Si 2.033 2.363 1.433", "O -1.198 -1.374 0.261", "Si -1.270 -2.915 0.778", "O 1.651 1.822 -2.281", "O 0.279 -0.641 -3.119", "O -2.357 -1.105 -2.199", "O 1.081 -0.988 -0.511", "H -0.504 -0.970 2.808", "H 0.136 0.680 2.885", "H 1.242 -0.676 2.606", "H -1.002 1.435 -1.190", "H -0.977 2.215 0.397", "H -2.205 0.967 0.034", "H 0.960 3.161 2.096", "H 2.883 1.798 2.520", "H 2.878 3.314 0.658", "H -2.233 -3.065 1.906", "H -1.735 -3.802 -0.323", "H 0.045 -3.427 1.252", "H 1.142 1.090 -2.682", "H 0.617 -0.877 -2.222", "H -0.692 -0.716 -2.994", "H -1.982 -1.178 -1.283", "H -2.926 -0.322 -2.170", "H 1.596 1.646 -1.312", "H 1.954 -0.571 -0.551"], "saddle 2": ["C -0.119 1.663 0.434", "Si 0.489 -0.104 0.385", "C 0.823 -0.950 2.022", "O 2.098 0.234 -0.188", "Si 3.507 -0.594 -0.244", "O -1.704 -0.609 0.686", "Si -2.561 -0.795 2.035", "O 1.688 1.824 -2.541", "O -2.891 0.650 -1.326", "O -0.708 0.368 -3.081", "O 0.152 -1.143 -0.908", "H -0.637 1.928 -0.499", "H -0.828 1.812 1.261", "H 0.726 2.358 0.560", "H 1.891 -0.924 2.292", "H 0.268 -0.459 2.836", "H 0.505 -2.004 1.991", "H 4.247 -0.209 -1.472", "H 4.357 -0.273 0.933", "H 3.284 -2.064 -0.261", "H -2.310 0.278 3.050", "H -2.296 -2.089 2.738", "H -4.033 -0.766 1.762", "H 0.819 1.455 -2.807", "H -2.467 0.164 -0.551", "H -3.637 0.094 -1.594", "H -0.292 -0.267 -2.455", "H -1.534 0.596 -2.596", "H 1.900 1.331 -1.722", "H -0.736 -1.506 -0.740"], "the products' complex": ["C 2.381 -1.880 1.205", "Si 1.378 -0.684 0.205", "C 2.387 0.557 -0.733", "O 0.493 -1.536 -0.932", "Si -0.095 -3.044 -1.236", "O -1.048 1.980 0.204", "Si -0.471 3.487 0.188", "O 0.314 0.059 1.219", "O -2.142 -1.264 1.669", "O -1.229 0.591 -2.087", "O -3.430 1.122 0.908", "H 3.049 -2.471 0.556", "H 1.731 -2.579 1.756", "H 3.005 -1.343 1.938", "H 3.093 0.054 -1.413", "H 1.739 1.213 -1.335", "H 2.967 1.189 -0.040", "H 0.853 -3.789 -2.100", "H -0.292 -3.796 0.027", "H -1.391 -2.902 -1.940", "H -0.160 3.968 -1.194", "H -1.429 4.477 0.769", "H 0.797 3.616 0.971", "H -0.211 0.852 0.837", "H -1.232 -0.912 1.568", "H -2.700 -0.497 1.405", "H -0.676 -0.177 -1.861", "H -1.187 1.154 -1.265", "H -2.546 1.511 0.621", "H -3.947 1.046 0.093"]}, "run_times": ["search by a learned potential (OrbMol-v2) plus a model of solvation (30 atoms): 796 s on 32 vCPUs (AMD EPYC).", "convergence of saddles, with the descents to their ends, by B3LYP-D4 in C-PCM water, in PySCF, 2 runs (30 atoms): 696 to 718 s each on 8 vCPUs (AMD EPYC, Intel Xeon).", "relaxation of the lowest candidates by B3LYP-D4 in C-PCM water, in PySCF, 4 runs (19 to 30 atoms): 190 to 542 s each on 8 vCPUs (AMD EPYC, Intel Xeon).", "vibrations by B3LYP-D4 in C-PCM water, in PySCF, 5 runs (30 atoms): 597 to 787 s each on 32 vCPUs (AMD EPYC, Intel Xeon).", "search by a learned potential (OrbMol-v2) plus a model of solvation, 3 runs (11 to 19 atoms): 130 to 298 s each on 16 vCPUs (AMD EPYC, Intel Xeon).", "vibrations by B3LYP-D4 in C-PCM water, in PySCF, 2 runs (16 to 19 atoms): 156 to 232 s each on 16 vCPUs (AMD EPYC, Intel Xeon).", "relaxation of the lowest candidates by B3LYP-D4 in C-PCM water, in PySCF, 4 runs (3 to 16 atoms): 17 to 162 s each on 4 vCPUs (AMD EPYC).", "vibrations by B3LYP-D4 in C-PCM water, in PySCF, 3 runs (3 to 11 atoms): 7 to 101 s each on 4 vCPUs (AMD EPYC).", "search by a learned potential (OrbMol-v2) plus a model of solvation, 2 runs (3 to 6 atoms): 10 to 18 s each on 4 vCPUs (AMD EPYC).", "def2-TZVPD single points in PySCF, in four functionals in SMD water, and in ωB97M-V also in C-PCM and a vacuum, 10 runs (3 to 30 atoms): 18 to 1,443 s each on 4 vCPUs (AMD EPYC, Intel Xeon)."]}